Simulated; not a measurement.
{"formula": "Mg4Te3S", "space_group": "Pmn2_1", "property": "point defect", "of": {"defect": "interstitial Mg"}, "method": {"name": "HSE06 supercell at one k-point, with the atoms held where r²SCAN+rVV10 left them after a search in PBEsol, and corrected for its size", "program": "VASP 6.6.1, with our DFT code for the band gap and the permittivities, and pydefect 0.10.1 for the correction", "known_error": "This sort of defect wasn't checked systematically, but donors' levels deeper than 0.1 eV were 0.3 eV from measured ones on average, and anion vacancies' 0.5 eV."}, "notes": ["Charges from +2 to 0 were calculated, in a supercell of 48 atoms whose images lie 10.5 Å apart. There, at one mean-value k-point, away from Γ, VASP relaxed seven defect structures with PBEsol, and then, with r²SCAN+rVV10, the best at each charge that the defect held. A relaxation stops, often at its first step in the second functional, once it is predicted to gain under 4 meV more in the first or 8 meV in the second, and that gain is counted. One that runs out of steps may have up to 50 meV left. The size correction (after Kumagai and Oba) uses a static permittivity of 7.1 to 7.6 by axis.", "Only its likeliest places were calculated, so a lower one may have been missed. Only the nearest neighbours are listed, so longer bonds may be left out.", "The remaining notes are on the crystal's structure and ground state.", "The gap in r²SCAN+rVV10 is typically 20 to 30% too narrow, by our tests.", "With spin–orbit coupling a gap in r²SCAN+rVV10 is usually too narrow, so it needn't be nearer the real one than the gap without."], "caution": "Some of these results are doubtful; see the notes after them.", "structure": {"cell": {"a": 8.837, "b": 7.648, "c": 7.172}, "sites": [["Mg", "2a", 0, 0.1335, 0], ["Mg", "2a", 0, 0.8259, 0.4546], ["Mg", "4b", 0.2308, 0.6783, 0.0009], ["Te", "2a", 0, 0.1581, 0.6114], ["Te", "4b", 0.2481, 0.3301, 0.1127], ["S", "2a", 0, 0.8285, 0.1112]], "relaxed_in": "r²SCAN+rVV10", "starting_structure": "a calculated one from the Alexandria database"}, "values": {"host_band_gap_eV": 3.34, "stable_charges": [2, 1, 0], "further_charges_may_be_stable": true, "transition_levels": [{"charges": "+2/+1", "above_valence_band_eV": 2.21, "below_conduction_band_eV": 1.13}, {"charges": "+1/0", "above_valence_band_eV": 2.71, "below_conduction_band_eV": 0.62}]}, "ground_state": {"method": "r²SCAN+rVV10", "program": "our DFT code", "energy_above_hull_meV_per_atom": 28, "magnetic_order": "none"}, "notes_on_the_results": {"notes": ["VASP then ran HSE06 on three of the defect's structures and on the perfect cell, with the atoms held. Those are the states that were stable in r²SCAN or might become so, and the hybrid hasn't tested any other charge. The valence-band top is the perfect cell's highest level, moved by r²SCAN's step from its k-point to the true top, and the gap of 3.3 eV is HSE06's by our DFT code. These values leave out spin–orbit coupling, which narrows the ground state's gap by 0.18 eV.", "As the Fermi level rises through the gap, the defect's charge goes from +2 to +1, then 0. (+2/+1) lies 2.21 eV above the valence-band top and 1.13 eV below the conduction-band bottom. (+1/0) lies 2.71 eV above the valence-band top and 0.62 eV below the conduction-band bottom. No negative state was found to be stable in the gap.", "Counting from the valence-band top, the study from r²SCAN+rVV10's energies, in the same gap, has (+2/+1) at 2.20 eV; (+1/0) at 2.83 eV.", "At a charge of +2, it has 5 Te at 2.90 to 3.10 Å, 3 Mg at 3.15 to 3.20 Å and 1 S at 3.16 Å. At a charge of +1, with one unpaired electron and 43% of the atoms' spin on one Mg, it has 4 Te at 2.77 to 3.37 Å and 3 Mg at 3.01 to 3.23 Å. At a charge of 0, it has 3 Te at 2.77 to 3.02 Å and 3 Mg at 2.81 to 3.24 Å.", "No run was made at a negative charge, since the search stops where PBEsol shows no level of the defect's own for more electrons, so such a state isn't ruled out.", "HSE06 often makes so wide a gap too narrow, by a few tenths of an eV or, in the widest, by over 2 eV, so levels may lie further from one edge or both than is given, and one just inside the true gap may be missed.", "The remaining notes are on the crystal's structure and ground state.", "Learned potentials relaxed some other structures of this formula and put them higher, and DFT didn't calculate them, so one may still be lower."]}, "run_times": {"this_property": ["Our DFT code, r²SCAN single point, 2 runs (16 atoms): 15 s (24 k-points) and 38 s (96 k-points) on 4 vCPUs (AMD EPYC).", "Our DFT code, r²SCAN single point with band energies (16 atoms, 24 k-points, bands at 57 k-points): 16 s on 16 vCPUs (AMD EPYC).", "Our DFT code, r²SCAN single point with band energies, 2 runs (16 atoms): 25 s (24 k-points, bands at 11 k-points) and 28 s (54 k-points, bands at 4 k-points) on 4 vCPUs (AMD EPYC).", "Our DFT code, HSE06 single point with band energies (16 atoms, 3×3×3 k-mesh, bands at 3 k-points): 2.4 min on 16 vCPUs (AMD EPYC).", "Our DFT code, r²SCAN DFPT Γ-point phonons, permittivity and Born charges with their ground state (16 atoms, 24 k-points, further k-points of its own for the field's response): 1.7 min on 16 vCPUs (AMD EPYC).", "pydefect, finite-size charge corrections, 9 runs: 2 to 3 s each on 4 vCPUs, summing to 22 s.", "Its runs, timed or not, include those on the perfect crystal, and the semilocal search for the defect's structures."]}}